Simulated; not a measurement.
{"formula": "Rb2NaMg2H7", "space_group": "I4/mmm", "property": "spin–orbit splittings at the band edges", "method": {"name": "r²SCAN with spin–orbit coupling", "program": "dft", "known_error": "In our tests on 11 semiconductors with no atom heavier than tellurium, r²SCAN's split-off energies were typically 5% under the measured ones (in Carrier and Wei, arXiv:cond-mat/0403409), while its gaps are usually too narrow, and its spin splittings have had only one test against measurement (Sakano et al., arXiv:1205.3005)."}, "notes": ["The bands, and so the gap, were made self-consistent with spin–orbit coupling, with no atom moved.", "The crystal has an inversion, which with time reversal keeps every level twofold, so no band's spins are split.", "Coordinates of k are in the reciprocal axes of the conventional cell.", "The remaining notes are on the crystal's structure and ground state.", "The gap in r²SCAN is typically 20 to 30% too narrow, by our tests."], "values": {"r²SCAN_gap_without_the_coupling_eV": 3.75, "r²SCAN_gap_with_the_coupling_eV": 3.75, "valence_top_at": "zone-boundary point k = (0, 0, 1)", "conduction_bottom_at": "near k = (0.26, 0.26, 0.01)", "valence_spin_splitting_meV": 0, "valence_spin_splitting_coefficient_α_eV_Å": 0, "conduction_spin_splitting_meV": 0, "conduction_spin_splitting_coefficient_α_eV_Å": 0}, "structure": {"cell": {"a": 4.02, "c": 21.832}, "sites": [["Rb", "4e", 0, 0, 0.1811], ["Na", "2a", 0, 0, 0], ["Mg", "4e", 0, 0, 0.414], ["H", "2b", 0, 0, 0.5], ["H", "4e", 0, 0, 0.3226], ["H", "8g", 0, 0.5, 0.0849]], "relaxed_in": "r²SCAN", "starting_structure": "a calculated one from the Alexandria database"}, "ground_state": {"method": "r²SCAN", "program": "dft", "energy_above_hull_meV_per_atom": 29, "magnetic_order": "none"}, "notes_on_the_results": {"notes": ["Without the coupling, neither edge is a threefold level that lies clear of the other bands, so no split-off energy is given."]}, "run_times": {"this_property": ["r²SCAN+SOC single point with band energies (12 atoms, 64 k-points, with a search for the band edges over many further k-points): 5 s on 16 vCPUs (AMD EPYC)."]}}